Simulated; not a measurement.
{"formula": "NaEuO2", "space_group": "C2/c", "property": "magnetic ground state among collinear orders", "method": {"name": "r²SCAN", "program": "dft", "known_error": "On compounds whose moments are Eu's in our tests, it told rightly whether a magnet has a net moment or is an antiferromagnet in 40 of 65, gave a net moment to 25 of the 51 antiferromagnets, and gave moments to all 6 that have no magnetic order. Its competing phases and elements may have used any of our builds. Put on one zero, their energies agreed within 0.13 meV per atom in nine of ten, but about one magnetic run in fifty ended in another state."}, "notes": ["The moments are spins alone, and a site's is that within a sphere whose radius is about 0.4 of its atom's shortest bond.", "A label such as Eu1 counts that element's sites, in the structure's order.", "The polarisation is averaged over about 0.1 eV.", "r²SCAN can make the volume of a compound of divalent Eu 5% too small. It also binds trivalent Eu too weakly, by about 0.6 eV for each Eu atom beyond its usual error, in our test against measurement.", "r²SCAN can choose the wrong magnetic order in a metal."], "caution": "Some of these results are doubtful; see the notes after them.", "values": {"magnetic_order": "ferromagnetic", "kind_of_order_is_decided_in_this_method": true, "net_moment_μB_per_formula_unit": 6.0, "magnetisation_T": 1.21, "site_moments_μB": {"Eu1": 5.98, "Eu2": 5.99, "O1": -0.1, "O2": -0.09}, "spin_polarisation_at_fermi_level_percent": 100, "whole_band_gap_of_the_insulating_spin_eV": 5.16, "list_of_orders": [{"order": "parallel spins", "energy_meV_per_magnetic_atom": 0}, {"order": "spins opposed in half of the Eu1–Eu1 pairs at 3.43 Å, none of the Eu1–Eu2 pairs at 3.48 Å, none at 3.52 Å and half at 4.67 Å", "energy_meV_per_magnetic_atom": 4.9}, {"order": "spins opposed in all of the Eu1–Eu1 pairs at 3.43 Å, none of the Eu1–Eu2 pairs at 3.48 Å, none at 3.52 Å and all at 4.67 Å", "energy_meV_per_magnetic_atom": 8.4}]}, "structure": {"cell": {"a": 6.694, "b": 13.545, "c": 6.068, "beta": 123.01}, "sites": [["Na", "4e", 0, 0.0566, 0.25], ["Na", "4e", 0, 0.8185, 0.25], ["Eu", "4e", 0, 0.3071, 0.25], ["Eu", "4e", 0, 0.5671, 0.25], ["O", "8f", 0.2091, 0.4368, 0.2086], ["O", "8f", 0.231, 0.3123, 0.7104]], "relaxed_in": "r²SCAN", "starting_structure": "a guess, made by putting other elements into another crystal's structure, and relaxing or resizing it with learned potentials"}, "ground_state": {"method": "r²SCAN", "program": "dft", "energy_above_hull_meV_per_atom": 0}, "notes_on_the_results": {"notes": ["By their coarse meshes of k-points, the list's energies can be several meV off.", "Its Eu has a moment of about 6 μB, which marks it as trivalent, or nearly so. The real trivalent ion has no moment in its ground state, since its orbital moment, which is left out here, cancels its spin. r²SCAN also puts its one empty majority-spin 4f level at or just above the Fermi level, which closes any real gap or makes it far too narrow.", "The pairs that O bridges at over 140° are Eu–O–Eu at 4.67 Å (170°).", "This is the lowest state found from 23 collinear starts. The list's distances and energies, per Eu, are from rougher runs with fewer k-points, on the structure relaxed from parallel spins. With the full k-points, and relaxed only where that promised a gain, the best other state lies 4.9 meV per Eu higher. The list leaves out further states, from +9.2 up.", "It is a half-metal, with its gap in the minority spin. r²SCAN puts europium's filled 4f states too high, which often closes a gap, and then makes its magnetic order and spin polarisation unreliable. In that functional the crystal's electrons nearly fill whole bands, so the real one may well be a semiconductor."]}}